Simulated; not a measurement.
{"formula": "BaMn2Ti2O7", "space_group": "Imm2", "property": "electric field gradients and quadrupole couplings", "method": {"name": "r²SCAN+U (U = 1.7 eV on Mn and 1.4 eV on Ti)", "program": "dft", "known_error": "In our tests on 74 crystals, none a known magnet or with a U, 83 quadrupole couplings lay typically 10% from the measured ones, but small ones can be far off, and in four salts with nearly degenerate d orbitals Fe's Mössbauer splittings were mostly 1.6 to 3 times too large."}, "notes": ["The gradients are for atoms at rest. Vzz is the tensor's principal value of largest size. A coupling is the size of eQVzz/h, for the isotope's tabulated quadrupole moment Q (Stone, IAEA, INDC(NDS)-0833, 2021). A site's number counts its element's sites in the structure's order.", "The gradients are those of the magnetic state, whose order, uneven filling of the orbitals or slight distortion can give a site a gradient or an asymmetry that the structure's symmetry forbids. Where it makes a site's atoms differ, the largest is given. An NQR line leaves out the hyperfine field of that order, which would split it.", "The remaining notes are on the crystal's structure and ground state.", "In our tests on oxides of divalent Mn or Ni, the gap in r²SCAN with a U was mostly too narrow, by up to 1.8 eV.", "r²SCAN+U can choose the wrong magnetic order, or give one to a crystal that really has none."], "values": {"sites": {"Ba": {"Vzz_1e21_V_per_m2": -5.65, "asymmetry": 0.56, "isotope": "137Ba", "quadrupole_coupling_size_MHz": 32.2, "highest_NQR_line_MHz": 16.9}, "Mn": {"Vzz_1e21_V_per_m2": -2.95, "asymmetry": 0.67, "Vzz_axis": "along a", "isotope": "55Mn", "quadrupole_coupling_size_MHz": 23.5, "highest_NQR_line_MHz": 6.57}, "Ti": {"Vzz_1e21_V_per_m2": 3.42, "asymmetry": 0.05, "isotope": "49Ti", "quadrupole_coupling_size_MHz": 20.4, "highest_NQR_line_MHz": 4.37}, "O1": {"Vzz_1e21_V_per_m2": -3.73, "asymmetry": 0.61, "isotope": "17O", "quadrupole_coupling_size_MHz": 2.31, "highest_NQR_line_MHz": 0.651}, "O2": {"Vzz_1e21_V_per_m2": 2.22, "asymmetry": 0.6, "isotope": "17O", "quadrupole_coupling_size_MHz": 1.38, "highest_NQR_line_MHz": 0.389}, "O3": {"Vzz_1e21_V_per_m2": 1.42, "asymmetry": 0.14, "isotope": "17O", "quadrupole_coupling_size_MHz": 0.877, "highest_NQR_line_MHz": 0.262}, "O4": {"Vzz_1e21_V_per_m2": -2.61, "asymmetry": 0.79, "isotope": "17O", "quadrupole_coupling_size_MHz": 1.62, "highest_NQR_line_MHz": 0.443}}}, "structure": {"cell": {"a": 3.892, "b": 15.93, "c": 5.184}, "sites": [["Ba", "2a", 0, 0, 0], ["Mn", "4d", 0, 0.2626, 0.4666], ["Ti", "4d", 0, 0.3882, 0.9871], ["O", "2b", 0, 0.5, 0.8574], ["O", "4d", 0, 0.1176, 0.4253], ["O", "4d", 0, 0.2725, 0.8643], ["O", "4d", 0, 0.3883, 0.3318]], "relaxed_in": "r²SCAN+U (U = 1.7 eV on Mn and 1.4 eV on Ti)", "starting_structure": "a calculated one from the Alexandria database"}, "ground_state": {"method": "r²SCAN+U", "program": "dft", "energy_above_hull_meV_per_atom": 47, "magnetic_order": "antiferromagnetic"}, "notes_on_the_results": {"notes": ["By Löwdin's projections, Mn's d orbitals hold 5.25 electrons, and dxy + dx²−y² − (dxz + dyz)/2 − dz² is −0.03, with z along the axis of Vzz. These counts move charge from anions to cations, so they compare only between sites with like neighbours, and to about 0.03 electron. A positive imbalance makes Vzz more positive, but uneven p orbitals, which aren't counted, often outweigh it."]}, "run_times": {"this_property": ["r²SCAN+U single point with electric field gradients (12 atoms, 240 k-points, spin-polarised): 29 s on 16 vCPUs (AMD EPYC).", "r²SCAN+U single point (12 atoms, 240 k-points, spin-polarised): 35 s on 16 vCPUs (AMD EPYC).", "Together these used 17 vCPU-minutes."]}}